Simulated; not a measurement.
{"formula": "Bi2O3", "space_group": "P2_1/c", "property": "point defect", "of": {"defect": "Pb on Bi's site", "site": ["Bi", "4e", 0.2103, 0.5943, 0.0732]}, "method": {"name": "HSE06 supercell at one k-point, with the atoms held where r²SCAN left them after a search in PBEsol, and corrected for its size", "program": "VASP 6.6.1, with our DFT code for the band gap and the permittivities, and pydefect 0.10.1 for the correction"}, "notes": ["Spin–orbit coupling is left out, and could move a level in the 6p shell of Pb by half an eV or more, though hardly one in its 6s shell.", "Only the nearest neighbours are listed, so longer bonds may be left out.", "In such a compound of Bi, HSE06's gap may be too wide as well as too narrow, and the levels' depths err with it.", "The remaining notes are on the crystal's structure and ground state.", "With spin–orbit coupling a gap in r²SCAN is usually too narrow, so it needn't be nearer the real one than the gap without."], "caution": "The crystal's structure or ground state is in some doubt; see the notes after the results.", "structure": {"cell": {"a": 9.309, "b": 7.342, "c": 10.114, "beta": 102.54}, "sites": [["Bi", "4e", 0.073, 0.1275, 0.1643], ["Bi", "4e", 0.2103, 0.5943, 0.0732], ["Bi", "4e", 0.2909, 0.1152, 0.9335], ["Bi", "4e", 0.4149, 0.5958, 0.8189], ["O", "4e", 0.0712, 0.1324, 0.825], ["O", "4e", 0.2163, 0.5614, 0.5748], ["O", "4e", 0.2217, 0.0466, 0.3434], ["O", "4e", 0.2683, 0.1966, 0.6136], ["O", "4e", 0.3068, 0.6419, 0.2838], ["O", "4e", 0.4187, 0.6481, 0.0304]], "relaxed_in": "r²SCAN", "starting_structure": "a calculated one from the Materials Project"}, "values": {"host_band_gap_eV": 3.34, "stable_charges": [1, -1], "transition_levels": [{"charges": "+1/-1", "above_valence_band_eV": 0.62, "below_conduction_band_eV": 2.72}]}, "ground_state": {"method": "r²SCAN", "program": "our DFT code", "energy_above_hull_meV_per_atom": 10, "magnetic_order": "none"}, "notes_on_the_results": {"notes": ["Charges from +1 to −1 were calculated, in a supercell of 80 atoms whose images lie 11.9 Å apart. There, at one mean-value k-point, away from Γ, VASP relaxed ten defect structures with PBEsol, and then, with r²SCAN, the best at each charge that the defect held. A relaxation stops, often at its first step in the second functional, once it is predicted to gain under 4 meV more in the first or 8 meV in the second, and that gain is counted. One that runs out of steps may have up to 50 meV left. The size correction (after Kumagai and Oba) uses a static permittivity of 22 to 86 by axis. Of three sites it is on the one that is lowest at a charge of −1, by 0.04 and 0.06 eV in PBEsol. Its other charges were started only there, and on another site its levels may differ. Of the four sites that Bi has, only three were calculated.", "VASP then ran HSE06 on four of the defect's structures and on the perfect cell, with the atoms held. Those are the states that were stable in r²SCAN or might become so, and the hybrid hasn't tested any other charge. The valence-band top is the perfect cell's highest level, moved by r²SCAN's step from its k-point to the true top, and the gap of 3.3 eV is HSE06's by our DFT code. These values leave out spin–orbit coupling, which narrows the ground state's gap by 0.24 eV.", "As the Fermi level rises through the gap, the defect's charge goes from +1 to −1. (+1/−1) lies 0.62 eV above the valence-band top and 2.72 eV below the conduction-band bottom. It takes more than one electron at once (negative U), and there the charge 0 lies 0.14 eV higher.", "Counting from the valence-band top, the study from r²SCAN's energies, in the same gap, has (+1/−1) at 0.63 eV.", "At a charge of −1, it has 5 O at 2.29 to 2.64 Å, where Bi had 5 O at 2.11 to 2.57 Å. At a charge of +1, it has 5 O at 2.12 to 2.34 Å, where Bi had 5 O at 2.11 to 2.57 Å, and lies 0.3 Å off the site.", "The remaining notes are on the crystal's structure and ground state.", "The crystal lies 10 meV per atom above another structure of this formula, a measured one (COD 1526458) in space group P2_1/c too but with its atoms arranged differently.", "The ground state's band edges weren't searched for again with spin–orbit coupling, so its gap with that may be too wide.", "Without spin–orbit coupling, a wide gap in r²SCAN of an oxide of Bi is typically within about 10% of the measured edge of absorption."], "on_the_method": {"known_error": "Only two deep acceptors' levels were checked, which were 0.06 and 0.13 eV deeper than measured."}}, "run_times": {"this_property": ["Our DFT code, r²SCAN single point, 2 runs (40 atoms): 8 s (18 k-points) and 15 s (60 k-points) on 16 vCPUs (AMD EPYC).", "Our DFT code, HSE06 single point with band energies (40 atoms, 18 k-points, bands at 3 k-points): 5.5 min on 32 vCPUs (AMD EPYC).", "Our DFT code, r²SCAN single point with band energies (40 atoms, 36 k-points, bands at 4 k-points): 13 s on 16 vCPUs (AMD EPYC).", "Our DFT code, r²SCAN DFPT Γ-point phonons, permittivity and Born charges with their ground state (40 atoms, 24 k-points, further k-points of its own for the field's response): 4.1 min on 16 vCPUs (AMD EPYC).", "Our DFT code, r²SCAN DFPT Γ-point phonons with their ground state (40 atoms, 90 k-points): 15 min on 16 vCPUs (AMD EPYC).", "pydefect, finite-size charge corrections, 18 runs: 2 to 4 s each on 4 vCPUs (AMD EPYC), summing to 46 s.", "Its runs, timed or not, include those on the perfect crystal, and the semilocal search for the defect's structures."]}}